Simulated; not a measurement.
{"formula": "CuZn2MnS4", "space_group": "I-42m", "property": "relaxed structure and formation energy", "method": {"name": "r²SCAN", "program": "dft", "known_error": "On magnetic metals in our tests, it missed measured formation enthalpies by 0.08 eV per atom and volumes by 2% on average. Its competing phases and elements may have used any of our builds. Put on one zero, their energies agreed within 0.13 meV per atom in nine of ten, but about one magnetic run in fifty ended in another state."}, "notes": ["A learned potential took the relaxation's first steps, and DFT finished it. No distortion of lower symmetry was looked for, except any that an order of spins or orbitals brings, so the crystal may be unstable against one.", "The hull is built from a list of measured and predicted phases of these elements, in the same method. Most of those were relaxed by a learned potential and then loosely by DFT, which in a few left the potential's cell as it was.", "In our tests the cohesive energies of 22 transition metals missed by 0.4 eV per atom on average, and a compound carries its elements' errors in proportion.", "The states at the Fermi level are averaged over about 0.1 eV.", "Our list of phases has no other structure of this formula, so none was compared.", "Without a U, r²SCAN can turn an insulating sulfide or selenide with moments into a metal, as r²SCAN did GaV₄S₈ in our tests, though most such metals had no gap in HSE06 either.", "r²SCAN can give a metal moments that are too large, or that the real one lacks, and can choose the wrong order."], "caution": "Some of these results are doubtful; see the notes after them.", "structure": {"cell": {"a": 5.304, "c": 10.976}, "sites": [["Cu", "2a", 0, 0, 0], ["Zn", "4d", 0, 0.5, 0.25], ["Mn", "2b", 0, 0, 0.5], ["S", "8i", 0.2446, 0.2446, 0.1245]], "relaxed_in": "r²SCAN", "before_relaxation": {"source": "a calculated one from the Alexandria database", "space_group": "I-42m", "cell": {"a": 5.338, "c": 10.998}, "sites": [["Cu", "2a", 0, 0, 0], ["Zn", "4d", 0, 0.5, 0.25], ["Mn", "2b", 0, 0, 0.5], ["S", "8i", 0.2478, 0.2478, 0.1228]]}}, "values": {"formation_energy_eV_per_atom": -0.808, "energy_above_hull_meV_per_atom": 37, "cohesive_energy_eV_per_atom": 3.54, "band_gap_eV": 0.0, "states_at_fermi_level_per_eV_per_atom": 0.36, "unenhanced_sommerfeld_coefficient_mJ_per_K2_per_mol_of_atoms": 0.84, "density_g_per_cm3": 4.06, "volume_Å3_per_atom": 19.3, "magnetic_order": "ferromagnetic", "kind_of_order_is_decided_in_this_method": true, "net_moment_μB_per_formula_unit": 4.0, "dimensions_of_bonding": 3, "is_polar": false, "nearest_neighbours_Å": {"Cu–S": 2.29, "Zn–S": 2.33, "Mn–S": 2.35}, "neighbours": {"Cu": "4 S at 2.29 Å [CuS₄ tetrahedron]", "Zn": "4 S at 2.33 Å [ZnS₄ tetrahedron]", "Mn": "4 S at 2.35 Å [MnS₄ tetrahedron]", "S": "1 Cu at 2.29 Å, 2 Zn at 2.33 Å and 1 Mn at 2.35 Å"}, "shortest_distances_of_other_pairs_Å": {"Cu–Mn": 3.75, "Zn–Zn": 3.75, "Cu–Zn": 3.82, "Zn–Mn": 3.82}, "lowest_mixture_of_other_formulas": [{"formula": "ZnS", "space_group": "F-43m", "share_of_atoms": 0.5, "formation_energy_eV_per_atom": -0.982, "structure_is_from": "the Materials Project"}, {"formula": "CuMn2S4", "space_group": "Fd-3m", "share_of_atoms": 0.219, "formation_energy_eV_per_atom": -0.788, "structure_is_by_analogy": true}, {"formula": "Cu3S2", "space_group": "P-42_1m", "share_of_atoms": 0.156, "formation_energy_eV_per_atom": -0.267, "structure_is_by_analogy": true}, {"formula": "MnS", "space_group": "F-43m", "share_of_atoms": 0.125, "formation_energy_eV_per_atom": -1.12, "structure_is_from": "the Materials Project"}], "energy_above_that_mixture_meV_per_atom": 37}, "notes_on_the_results": {"notes": ["Through its 4 S, Cu shares corners with 8 Zn and 4 Mn. Through its 4 S, Zn shares corners with 4 Cu, 4 Zn (Zn–S–Zn 107°) and 4 Mn. Through its 4 S, Mn shares corners with 4 Cu and 8 Zn.", "The formation energy is relative to fcc Cu, hcp Zn, antiferromagnetic δ-Mn (lower in r²SCAN than its usual form) and orthorhombic S₈.", "The MnS in the mixture lies 45 meV per atom below its usual form, which is in space group Fm-3m (COD 9008675).", "The Mn ions lie on a symmetry axis and, by a rough count from the net moment, may have their d level partly filled. Uniform strains that split it led to no clearly lower state, but no run started from a Jahn–Teller distortion that alternates from ion to ion. So r²SCAN could have missed a gap that needs such a distortion, or an order of the orbitals or charges."]}, "run_times": {"relaxation_and_ground_state": ["The learned potential PET-OMat, first guess at the structure, which DFT may not use (8 atoms): 10 s on 4 vCPUs (Intel Xeon).", "r²SCAN single point, 7 runs (spin-polarised): from 10 s (8 atoms, 147 k-points, light settings) to 40 s (16 atoms, 144 k-points, light settings) on 4 vCPUs (AMD EPYC), summing to 2.7 min.", "r²SCAN single point (16 atoms, 144 k-points, spin-polarised, light settings): 21 s on 16 vCPUs (AMD EPYC).", "r²SCAN relaxation (8 atoms, 245 k-points, spin-polarised, 5 steps): 14 s on 16 vCPUs (AMD EPYC).", "r²SCAN single point, 3 runs (spin-polarised): from 21 s (16 atoms, 300 k-points) to 75 s (32 atoms, 128 k-points, light settings) on 16 vCPUs (AMD EPYC), summing to 2.0 min.", "r²SCAN single point (8 atoms, 8×8×8 k-mesh, spin-polarised, light settings): 25 s on 4 vCPUs (AMD EPYC).", "r²SCAN relaxation (16 atoms, 128 k-points, spin-polarised, 5 steps): 24 s on 16 vCPUs (AMD EPYC).", "r²SCAN single point with band energies (8 atoms, 600 k-points, bands at 153 k-points, spin-polarised): 23 s on 16 vCPUs (AMD EPYC).", "r²SCAN single point with band energies (8 atoms, 600 k-points, bands at 6 k-points, spin-polarised): 26 s on 4 vCPUs (AMD EPYC).", "Together these used 69 vCPU-minutes."]}}